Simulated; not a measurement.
{"formula": "C19H11NO2", "space_group": "Pc", "property": "relaxed structure and formation energy", "method": {"name": "r²SCAN+rVV10", "program": "dft", "known_error": "On molecular and organic crystals with hydrogen in our tests, none with a Hubbard U, it put 14 formation energies 0.1 eV per atom below their measured enthalpies, and made volumes 5% too small, on average. Its competing phases and elements may have used any of our builds. Put on one zero, their energies agreed within 0.13 meV per atom in nine of ten, but about one magnetic run in fifty ended in another state."}, "notes": ["The hull is built from a list of measured and predicted phases of these elements, in the same method. Most of those were relaxed by a learned potential and then loosely by DFT, which in a few left the potential's cell as it was.", "The formation energy leaves out zero-point energy, which matters with so much hydrogen.", "The cohesive energy is relative to free atoms, and not to free molecules.", "An organic compound can lie far above the hull and still keep, since its bonds change only over high barriers.", "The groups are judged by their atoms' distances, and leave out bonds to metals.", "A label such as C1 counts that element's sites, in the structure's order.", "The formation energy is relative to graphite, H₂ molecules, O₂ molecules and N₂ molecules.", "Our list of phases has no other structure of this formula, so none was compared."], "caution": "Some of these results are doubtful; see the notes after them.", "values": {"formation_energy_eV_per_atom": -0.014, "energy_above_hull_meV_per_atom": 266, "cohesive_energy_eV_per_atom": 5.55, "band_gap_eV": 1.64, "gap_is_direct": true, "least_direct_gap_eV": 1.64, "density_g_per_cm3": 1.48, "volume_Å3_per_atom": 9.7, "magnetic_order": "none", "covalent_groups_of_non_metals_per_formula_unit": {"C19H11NO2": 1}, "dimensions_of_bonding": 0, "is_polar": true, "nearest_neighbours_Å": {"C–H": 1.08, "C–N": 1.16, "C–O": 1.36, "C–C": 1.37}, "neighbours": {"C1, C2, C4, C5, C6, C7, C10, C11, C14, C18 and C19": "1 H at 1.08 Å and 2 C at 1.37 to 1.43 Å (C–C–C 106 to 127°)", "C3, C9, C13 and C16": "1 O at 1.36 to 1.38 Å and 2 C at 1.37 to 1.44 Å", "C8": "1 N at 1.16 Å and 1 C at 1.42 Å (N–C–C 175°)", "C12, C15 and C17": "3 C at 1.37 to 1.44 Å", "H1, H2, H3, H4, H5, H6, H7, H8, H9, H10 and H11": "1 C at 1.08 Å", "O1 and O2": "2 C at 1.36 to 1.38 Å (106° apart)", "N": "1 C at 1.16 Å"}, "lowest_mixture_of_other_formulas": [{"formula": "C", "share_of_atoms": 0.545}, {"formula": "NH3·H2O", "space_group": "Pbca", "share_of_atoms": 0.212, "formation_energy_eV_per_atom": -0.675}, {"formula": "CH4", "space_group": "I-43m", "share_of_atoms": 0.151, "formation_energy_eV_per_atom": -0.258, "structure_is_from": "the Materials Project"}, {"formula": "H2O", "space_group": "R-3", "share_of_atoms": 0.091, "formation_energy_eV_per_atom": -1.067, "structure_is_from": "the Materials Project"}], "energy_above_that_mixture_meV_per_atom": 266}, "structure": {"cell": {"a": 5.772, "b": 3.737, "c": 29.77, "beta": 94.27}, "sites": [["C", "2a", 0, -0.0194, 0], ["C", "2a", 0.0388, 0.4003, 0.8009], ["C", "2a", 0.0741, 0.4096, 0.213], ["C", "2a", 0.2409, 0.4361, 0.2875], ["C", "2a", 0.2622, 0.3364, 0.243], ["C", "2a", 0.4715, 0.1837, 0.9336], ["C", "2a", 0.5093, 0.063, 0.8906], ["C", "2a", 0.5574, 0.458, 0.5904], ["C", "2a", 0.6528, 0.1384, 0.966], ["C", "2a", 0.7201, 0.0961, 0.3811], ["C", "2a", 0.7234, 0.3964, 0.6845], ["C", "2a", 0.7776, 0.3938, 0.1045], ["C", "2a", 0.8434, 0.4508, 0.1515], ["C", "2a", 0.8519, 0.3277, 0.7702], ["C", "2a", 0.8663, -0.0232, 0.9579], ["C", "2a", 0.8646, 0.143, 0.0302], ["C", "2a", 0.8696, 0.4226, 0.7251], ["C", "2a", 0.8994, 0.1419, 0.4141], ["C", "2a", 0.9152, 0.2164, 0.0764], ["H", "2a", 0.028, 0.3266, 0.8359], ["H", "2a", 0.0611, 0.2671, 0.4063], ["H", "2a", 0.0825, 0.1191, 0.0901], ["H", "2a", 0.1726, 0.1215, 0.5085], ["H", "2a", 0.3103, 0.3083, 0.9416], ["H", "2a", 0.3838, 0.3854, 0.3124], ["H", "2a", 0.4168, 0.207, 0.2324], ["H", "2a", 0.3727, 0.0923, 0.8639], ["H", "2a", 0.5512, 0.2839, 0.6795], ["H", "2a", 0.6968, 0.1987, 0.7808], ["H", "2a", 0.7429, 0.1885, 0.3472], ["O", "2a", 0.0579, 0.3318, 0.1681], ["O", "2a", 0.6518, 0.2407, 0.0098], ["N", "2a", 0.3797, 0.3208, 0.582]], "relaxed_in": "r²SCAN+rVV10", "before_relaxation": {"source": "a measured one from the Crystallography Open Database", "space_group": "Pc", "cell": {"a": 5.843, "b": 3.903, "c": 30.318, "beta": 94.53}, "sites": [["C", "2a", 0, 0.0022, 0], ["C", "2a", 0.0454, 0.456, 0.7967], ["C", "2a", 0.0815, 0.3661, 0.2114], ["C", "2a", 0.2444, 0.3813, 0.2846], ["C", "2a", 0.2655, 0.29, 0.2411], ["C", "2a", 0.4887, 0.2257, 0.9338], ["C", "2a", 0.5261, 0.1144, 0.8915], ["C", "2a", 0.5684, 0.4647, 0.5896], ["C", "2a", 0.665, 0.1701, 0.9659], ["C", "2a", 0.728, 0.0462, 0.382], ["C", "2a", 0.7384, 0.4348, 0.6823], ["C", "2a", 0.7896, 0.3805, 0.1035], ["C", "2a", 0.851, 0.4247, 0.1502], ["C", "2a", 0.865, 0.3809, 0.7665], ["C", "2a", 0.8697, 0.0062, 0.9578], ["C", "2a", 0.8708, 0.1517, 0.0289], ["C", "2a", 0.8835, 0.4694, 0.7225], ["C", "2a", 0.9004, 0.1014, 0.4144], ["C", "2a", 0.9213, 0.2175, 0.0759], ["H", "2a", 0.0349, 0.3969, 0.8262], ["H", "2a", 0.0358, 0.2084, 0.4078], ["H", "2a", 0.0618, 0.1369, 0.0882], ["H", "2a", 0.1466, 0.0875, 0.506], ["H", "2a", 0.3526, 0.3317, 0.9401], ["H", "2a", 0.3633, 0.3344, 0.3059], ["H", "2a", 0.3967, 0.1829, 0.2323], ["H", "2a", 0.4119, 0.1487, 0.8688], ["H", "2a", 0.5938, 0.3339, 0.6791], ["H", "2a", 0.7339, 0.2735, 0.7752], ["H", "2a", 0.7464, 0.1173, 0.3532], ["O", "2a", 0.0637, 0.3007, 0.1662], ["O", "2a", 0.6634, 0.2603, 0.0096], ["N", "2a", 0.3965, 0.3289, 0.5818]]}}, "measured": ["Measured at 293 K: a = 5.843 Å, b = 3.903 Å, c = 30.318 Å and β = 94.53° (Grolleau et al., ACS omega, 2018; COD 4516174). The relaxed volume is 7.1% smaller. In the measured cell, the relaxed fractional coordinates put every atom but H within 0.24 Å of its measured place, and every H within 0.38 Å. A measured place of H is often rough, above all where it was found with X-rays, which hardly see H and put it too near the atom that it is bonded to."], "notes_on_the_results": {"notes": ["DFT reaches this structure both by itself and after a learned potential has taken the relaxation's first steps. No distortion of lower symmetry was looked for, except any that an order of spins or orbitals brings, so the crystal may be unstable against one.", "Its volume ends 7% smaller than in the measured structure from which it began. The calculation leaves out thermal and zero-point expansion.", "The strongest bonds, judged by their lengths, form separate C₁₉H₁₁O₂N groups, and the shortest contact between those is H–H at 2.27 Å. Between atoms other than H it is C–N at 3.18 Å.", "No moments survive from a start with parallel spins.", "The band gap is direct, at the zone-boundary point k = (0.5, 0, 0). Here k is in the reciprocal axes of the conventional cell.", "In our tests on crystals of molecules, so narrow a gap in r²SCAN+rVV10 was typically 25 to 40% narrower than HSE06's, which may itself be too narrow."]}, "run_times": {"relaxation_and_ground_state": ["The learned potential PET-MAD, first guess at the structure, which DFT may not use (66 atoms): 26 s on 4 vCPUs (Intel Xeon).", "r²SCAN+rVV10 single point, 2 runs (66 atoms, 20 k-points, spin-polarised): 19 to 21 s each on 16 vCPUs (AMD EPYC).", "r²SCAN+rVV10 relaxation, 5 runs (66 atoms): from 14 s (24 k-points, 2 steps) to 58 s (20 k-points, 15 steps) on 16 vCPUs, summing to 3.3 min.", "r²SCAN+rVV10 single point with band energies, 2 runs (66 atoms, 24 k-points): 11 s (bands at 12 k-points) and 27 s (bands at 49 k-points) on 16 vCPUs (AMD EPYC).", "Together these used 75 vCPU-minutes."]}}